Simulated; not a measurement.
{"film": "amorphous In–Ga oxide (In:Ga = 1:5)", "defect": "an oxygen vacancy", "method": "Plane-wave PAW DFT in VASP 6.6.1, with the potentials In_d, Ga_d_GW, Zn, O and H, at 450 eV, in a periodic amorphous cell of about 72 metal atoms, made self-consistent at the one k-point (¼, ¼, ¼). Each run begins with a rough one in PBEsol, which in a charged cell gives a BRMIX warning, as it starts from neutral atoms. Every run is a single point at a structure that r²SCAN relaxed in our DFT code, in a cell that a learned potential had quenched. A defect's structure is a minimum from a search about one site. It needn't be the lowest there, nor its charge the stable one. The cell has one defect for about 100 O, and a uniform background cancels any charge. Its O are matched to the perfect film's by the least movement, which also names any vacant site, and a distance from the defect is from the nearest of that site and its H. r²SCAN and LAK are meta-GGAs, and HSE06 is a screened hybrid. A shift is a core electron's binding energy, as XPS sees it, less its element's mean in the perfect cell. An initial-state shift has no hole, and is that of the depth of r²SCAN's 1s level, for the metals too. A shift with the hole comes from the cost in total energy of taking an electron from one atom's O 1s, In 3d, Ga 2p or Zn 2p shell and out of the cell, while the valence electrons relax, without spin, and the atoms and the other core electrons are held. That cost less the 1s level's depth is set against its mean over eight O, or two atoms of that metal, drawn at random from the perfect cell, and the difference is added to the initial-state shift. A defect's cell is aligned with the perfect one on the levels of the half of the atoms that lie furthest from the defect. The atoms described are any hydroxyl's O, the nearest metal to any H on metal and, where electrons are trapped, the nearby metal or pair of metals whose spheres gain most s electrons in r²SCAN. Beside an H, those must also match the metals that hold the electrons in our DFT code. If that leaves no O or no metal, the most changed one is added, which is that within 4 Å whose 1s level the defect moves most, up or down. In, Ga and Zn count as bonded to O within 2.65, 2.35 and 2.5 Å, and to H within 2.45, 2.2 and 2.25, and H to O within 1.3.", "film's_making": "The film is modelled by 8 cubic, periodic and stoichiometric cells of 180 atoms, with no surface and no hydrogen of their own. A learned potential cooled each from a melt, at 10 K/ps from 1,900 to 700 K, at no pressure. r²SCAN relaxed the cells to zero pressure, though a cube keeps a shear stress of about 1 GPa, and aged them: it put a vacancy (neutral, and +2) or a proton at each O, or a hydride beside each metal atom, relaxed, undid that and relaxed again, and kept any form that was over 0.04 eV lower with no O–O or metal–metal bond. A wider search can still find lower ones. A sputtered or ALD film isn't made so, and its structure may differ.", "known_errors": "An initial-state shift can have the wrong sign beside a defect: in our first 450 or so defects, r²SCAN's hole added 0.4 to 1.0 eV at a hydroxyl, and took 0.3 to 1.0 eV from a metal with trapped electrons, 0.2 ± 0.1 from a hydride's metal and 0.1 ± 0.2 from an O beside a vacancy. Beside a charged defect that was alone, with no free carriers, the shifts would be roughly 0.2 eV higher for each positive charge and lower for each negative one, which can be 100% of them, and that isn't added. The few drawn atoms leave the zero of the shifts with a hole unsure by about 0.04 eV, or 8% of a shift of 0.5 eV. In five defects' cells, a cutoff of 600 eV or four k-points moved r²SCAN's shifts by at most 0.01 eV, or 2% of their mean size. Between gases, such shifts were within about 5% of those of PySCF with all electrons, though each metal had only two or three gases. No larger cell was tried, and no second code has repeated a film.", "lab_check": "Against hydroxyls' measured O 1s shifts in eight crystalline hydroxides and oxyhydroxides, r²SCAN's were 14% (0.16 eV) off on average, mostly too small, which passes our bar of 25%. LAK's and HSE06's were 12% off. In amorphous InGaZnO₄, ZnGa₂O₄ and ZnAl₂O₄, seven separations of O 1s from a metal's line, less the same in that metal's own oxide, were 92% (0.23 eV) off in r²SCAN, which misses that bar, though the sources themselves scatter by 0.1 to 0.3 eV. The shifts of metal–metal bonds in GaSe and InSe had the right sign and were 33% too small, but are too few for a test. No shift at a vacancy or a hydride was checked.", "series": "XPS shifts: oxygen vacancies in amorphous In–Ga oxide (In:Ga = 1:5)", "cell": {"name": "cell 5, site 128", "atoms_with_no_defect": "In12 Ga60 O108", "side_Å": 12.96, "film's_density_g/cm³": 5.5}, "charge": "0", "metals_about_the_vacant_site_in_the_perfect_film": "InGa2", "atoms_within_4_Å_of_the_defect_or_described_below,_by_their_numbers_in_this_cell,_xyz_in_Å": "the vacant site: 0.00 0.00 0.00; Ga 26: 1.36 0.47 0.48; In 2: -1.12 0.20 1.39; O 88: 1.17 1.45 -1.17; Ga 66: -0.69 1.54 -1.51; O 120: -2.03 1.22 -0.29; O 150: 0.71 -2.76 0.01; O 160: 2.82 -0.66 0.08; O 122: -0.56 -1.47 2.60; O 132: -1.04 0.33 -2.86; O 74: 2.17 1.21 2.03; Ga 44: 0.26 -2.67 -1.78; O 147: -1.51 -2.21 -1.84; O 151: -0.54 2.13 2.47; Ga 17: 2.36 -2.33 0.66; O 169: 1.22 -1.58 -2.90; In 0: -0.91 -3.17 1.34; O 140: -2.72 -2.22 0.77; Ga 22: -2.56 -0.81 -2.65; Ga 25: 2.31 1.34 -2.66; O 83: -0.75 3.40 -1.63; O 91: -2.77 0.69 2.64; O 73: 2.38 -1.89 2.45", "atoms": [{"line": "O 1s of atom 140", "is": "the most changed O within 4 Å", "neighbours_(and_how_many_O_each_metal_has)": "Ga at 1.86 Å (4 O), Ga at 1.92 Å (5 O), In at 2.12 Å (5 O)", "from_the_defect_Å": 3.59, "in_the_perfect_film": "Ga at 1.91 Å (4 O), Ga at 2.00 Å (5 O), In at 2.18 Å (5 O), In at 2.33 Å (6 O)", "moved_from_there_Å": 0.12, "initial-state_shift_in_r²SCAN_eV": 0.0, "of_which_the_change_from_the_perfect_film_eV": -0.56, "shift_with_the_hole_eV": {"r²SCAN": -0.15, "LAK": -0.15, "HSE06": -0.15}}, {"line": "Ga 2p of atom 26", "is": "a metal with a share of the trapped electrons", "neighbours": "O at 1.89, 1.90 and 1.92 Å; nearest metal In at 2.66 Å", "from_the_defect_Å": 1.52, "in_the_perfect_film": "O at 1.82, 1.83, 1.84 and 1.86 Å; nearest metal Ga at 2.86 Å", "moved_from_there_Å": 0.41, "s_electrons_gained_in_r²SCAN": 0.11, "initial-state_shift_in_r²SCAN_eV": 0.2, "of_which_the_change_from_the_perfect_film_eV": 0.15, "shift_with_the_hole_eV": {"r²SCAN": -0.34, "LAK": -0.4, "HSE06": -0.35}}, {"line": "In 3d of atom 2", "is": "a metal with a share of the trapped electrons", "neighbours": "O at 2.12, 2.14, 2.17 and 2.29 Å; nearest metal Ga at 2.66 Å", "from_the_defect_Å": 1.8, "in_the_perfect_film": "O at 2.05, 2.08, 2.11, 2.13, 2.33 and 2.65 Å; nearest metal Ga at 3.08 Å", "moved_from_there_Å": 0.6, "s_electrons_gained_in_r²SCAN": 0.1, "initial-state_shift_in_r²SCAN_eV": 0.25, "of_which_the_change_from_the_perfect_film_eV": 0.2, "shift_with_the_hole_eV": {"r²SCAN": -0.19, "LAK": -0.21, "HSE06": -0.23}}], "other_atoms_within_4_Å": {"columns": "the atom (and its neighbours), its distance from the defect in Å, its initial-state shift in r²SCAN, and the change in that from the perfect film, in eV", "rows": ["O 88 (Ga3) 2.20 0.78 0.34", "Ga 66 (4 O, was 5 O) 2.26 0.58 0.43", "O 120 (InGa2) 2.39 0.25 0.48", "O 150 (InGa2) 2.85 0.59 0.04", "O 160 (InGa2) 2.90 0.17 -0.12", "O 122 (In2Ga) 3.04 -0.24 -0.20", "O 132 (Ga3) 3.06 0.38 0.21", "O 74 (In2Ga2) 3.21 0.18 -0.25", "Ga 44 (4 O) 3.22 0.15 0.01", "O 147 (Ga3) 3.24 -0.04 0.00", "O 151 (In2Ga2) 3.31 -0.15 0.14", "Ga 17 (4 O) 3.38 -0.11 -0.01", "O 169 (InGa2) 3.53 0.22 0.01", "In 0 (5 O) 3.56 0.16 -0.25", "Ga 22 (5 O) 3.77 -0.21 0.03", "Ga 25 (4 O) 3.78 -0.02 0.16", "O 83 (Ga3) 3.84 0.91 0.20", "O 91 (InGa2) 3.89 -0.46 -0.18", "O 73 (InGa2) 3.91 0.10 -0.03"]}, "initial-state_shifts_in_r²SCAN_of_the_cell's_107_O": {"mean_change_from_the_perfect_film_of_the_14_within_4_Å_eV": 0.01, "greatest_eV": {"here": 0.91, "at_the_same_sites_in_the_perfect_film": 0.7}, "number_over_+0.8_eV": {"here": 1, "at_the_same_sites_in_the_perfect_film": 0}}, "mean_seconds_for_one_hole_on_16_vCPUs,_with_the_last_two_starting_from_r²SCAN's_orbitals": {"the start in PBEsol": 265, "r²SCAN": 401, "LAK": 484, "HSE06": 2783}, "run_times": ["r²SCAN ground state, with core levels and field gradients, in VASP, 2 runs (179 to 180 atoms): 732 to 736 s each on 16 vCPUs (AMD EPYC).", "single points with a core hole in r²SCAN, then LAK, then HSE06, in VASP, 3 runs (179 atoms): 3,830 to 3,987 s each on 16 vCPUs (AMD EPYC, Intel Xeon).", "LAK ground state, with core levels and field gradients, in VASP (179 atoms): 777 s on 16 vCPUs (Intel Xeon).", "HSE06 ground state, with core levels and field gradients, in VASP (179 atoms): 2,864 s on 16 vCPUs (Intel Xeon)."]}